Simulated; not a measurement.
{"formula": "YGa2Sn2", "space_group": "Cmcm", "property": "Bader charges", "method": {"name": "r²SCAN, with Bader's analysis of the density", "program": "our DFT code", "known_error": "In our tests on over 100 crystals, our DFT code's and VASP's mean charges of an element differed by 0.01 e in the median, and by about 0.3 e at most, in perchlorates, where our DFT code's match a calculation with all the electrons."}, "notes": ["Sites are numbered by element in the order of the structure's list, and are given only where an element's atoms differ by 0.05 e or more.", "A Bader charge is not an oxidation state: in a salt it's usually smaller, and in an alloy it also counts how the atoms share the space.", "Our own script averages the atoms' charges, and gives any maximum of the density on a bond between two like atoms of a non-metal or metalloid to those atoms.", "Electrons between the atoms, as in an electride, count as an atom's unless the density has a maximum there.", "The values leave out spin–orbit coupling.", "The remaining notes are on the crystal's structure and ground state.", "r²SCAN puts grey tin, the reference for Sn, about 0.1 eV per atom too far below white tin, the metal (against the real difference in Mehl et al., arXiv:2010.07168). So a metal's formation energy can be about 0.1 eV too high for each Sn atom, as our fit to measured intermetallics also finds, with a wide scatter. That changes its energy above the hull only where elemental Sn is a competing phase."], "values": {"mean_charges_e": {"Y": 1.55, "Ga": -0.28, "Sn": -0.49}, "charges_of_unlike_sites_e": {"Sn1": -0.42, "Sn2": -0.57}, "mean_basin_volumes_Å3": {"Y": 16.9, "Ga": 18.8, "Sn": 29.1}}, "structure": {"cell": {"a": 4.586, "b": 21.138, "c": 4.648}, "sites": [["Y", "4c", 0, 0.1344, 0.25], ["Ga", "4c", 0, 0.5374, 0.25], ["Ga", "4c", 0, 0.9711, 0.25], ["Sn", "4c", 0, 0.3761, 0.25], ["Sn", "4c", 0, 0.7512, 0.25]], "relaxed_in": "r²SCAN", "starting_structure": "a calculated one from the Alexandria database"}, "ground_state": {"method": "r²SCAN", "program": "our DFT code", "energy_above_hull_meV_per_atom": 159, "magnetic_order": "none"}, "run_times": {"this_property": ["Our DFT code, r²SCAN single point with Bader charges (10 atoms, 432 k-points): 35 s on 4 vCPUs (AMD EPYC)."]}}